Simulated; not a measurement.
{"formula": "CaPdIn6", "space_group": "P4/mmm", "property": "plasma frequency and Fermi velocity", "method": {"name": "r²SCAN", "program": "The DFT code and BoltzTraP2 26.3.1", "known_error": "In our tests on 28 metals, its plasma frequencies missed the measured ones by 13% in the median and were mostly too high, most of all in the magnets Fe and FeSn, at 1.7 and 2.6 times the measured."}, "notes": ["BoltzTraP2 interpolated the bands from 660 irreducible k-points. The sums over the Fermi surface are at 300 K, without spin–orbit coupling. The plasma frequency is Drude's, unscreened. All electrons are taken to have one mean free path λ, which isn't calculated. Correlations that make electrons heavier are left out."], "structure": {"cell": {"a": 4.59, "c": 9.599}, "sites": [["Ca", "1a", 0, 0, 0], ["Pd", "1b", 0, 0, 0.5], ["In", "2h", 0.5, 0.5, 0.1432], ["In", "4i", 0, 0.5, 0.3362]], "relaxed_in": "r²SCAN", "starting_structure": "a calculated one from the Alexandria database"}, "values": {"plasma_frequency_eV": 5.33, "rms_fermi_velocity_1e5_m_per_s": 9.46, "resistivity_times_mean_free_path_1e-16_ohm_m2": 17.5, "lowest_plasma_frequency_eV": 4.96, "highest_plasma_frequency_eV": 5.5, "resistivity_times_mean_free_path_along_best_axis_1e-16_ohm_m2": 16.4, "resistivity_times_mean_free_path_along_worst_axis_1e-16_ohm_m2": 20.4}, "ground_state": {"method": "r²SCAN", "program": "dft", "energy_above_hull_meV_per_atom": 40, "magnetic_order": "none"}, "notes_on_the_results": {"notes": ["The plasma frequency is 5.50 eV in the ab plane and 4.96 along c, with a root mean square of 5.33. On their own k-mesh, these sums have 0.31 states per eV and atom at the Fermi level.", "The resistivity times λ is 16.4 × 10⁻¹⁶ Ω m² in the ab plane and 20.4 along c, with a harmonic mean of 17.5."]}, "run_times": {"this_property": ["r²SCAN single point with band energies, 2 runs (8 atoms, 216 k-points): 14 s (bands at 50 k-points) and 24 s (bands at 108 k-points) on 4 vCPUs.", "r²SCAN single point with band energies, 5 runs (8 atoms, 216 k-points): from 12 s (bands at 256 k-points) to 18 s (bands at 320 k-points) on 16 vCPUs (AMD EPYC), summing to 73 s.", "BoltzTraP2, band interpolation and Boltzmann transport, 4 runs (8 atoms, 5 bands): from 13 s (50 irreducible k-points) to 16 s (660 irreducible k-points) on 4 vCPUs (AMD EPYC), summing to 60 s.", "Together these used 26 vCPU-minutes."]}}